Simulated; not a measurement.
{"series": "Capture at the levels of Pt_Si–O_i in silicon", "what_changes": "the charge", "about": "These values are gathered from the members' own records, and the series may have further members that aren't given here. A pair of members is compared in the methods that have both. The methods disagree on it if two put it in opposite orders, each by more than any stated margin, and it's otherwise too close to tell if one is within that margin. Signs are counted likewise. A percentage is null where the mean size is within the margin. Agreement between methods doesn't show that they're right.", "quantities": [{"quantity": "the level above the valence band, in eV", "methods_and_checks": ["DFT, in supercells of 120 to 224 sites, with the screened hybrid HSE06, r²SCAN with 1/ε∞ of exact exchange (DD-r²SCAN), the middle-range hybrid HISS and plain r²SCAN. Each has its own band edges and its own curves, along the line between the two charges' minima. A small v is a vacancy. HSE06's levels passed their lab check, missing 55 measured ones, mostly in Si, Ge and GaN, by 0.13 eV on average (10% of the gap), while HISS's and r²SCAN's failed it. HSE06's differences within a host missed by 0.14 eV, nearly their own mean size, its only three in oxides were about 0.4 eV too shallow, and no gate oxide or silicon nitride was checked."], "members": [{"member": "(+1/0)", "note": "It's outside the gap in r²SCAN.", "HSE06": 0.08, "DD-r²SCAN": 0.11, "HISS": 0.19, "r²SCAN": -0.01}, {"member": "(0/-1)", "HSE06": 0.93, "DD-r²SCAN": 0.88, "HISS": 1.08, "r²SCAN": 0.71}], "agreement": {"margin": 0.03, "all methods": {"on_each_member's_sign": {"disagree": 0}, "on_each_pair's_order": {"disagree": 0}}, "DD-r²SCAN against HSE06": {"on_each_member's_sign": {"agree": 2, "disagree": 0}, "on_each_pair's_order": {"disagree": 0}, "mean_difference": -0.01, "mean_absolute_difference_as_percent_of_the_mean_size": 7.9, "mean_absolute_difference_in_changes_between_members_as_percent_of_their_mean_size": 9.4}, "HISS against HSE06": {"on_each_member's_sign": {"agree": 2, "disagree": 0}, "on_each_pair's_order": {"disagree": 0}, "mean_difference": 0.13, "mean_absolute_difference_as_percent_of_the_mean_size": 25.7, "mean_absolute_difference_in_changes_between_members_as_percent_of_their_mean_size": 4.7}, "r²SCAN against HSE06": {"on_each_member's_sign": {"disagree": 0}, "on_each_pair's_order": {"disagree": 0}, "mean_difference": -0.155, "mean_absolute_difference_as_percent_of_the_mean_size": 30.7, "mean_absolute_difference_in_changes_between_members_as_percent_of_their_mean_size": 15.3}}}, {"quantity": "the mean of the two charges' relaxation energies, in eV", "methods_and_checks": ["DFT, in supercells of 120 to 224 sites, with the screened hybrid HSE06, r²SCAN with 1/ε∞ of exact exchange (DD-r²SCAN), the middle-range hybrid HISS and plain r²SCAN. Each has its own band edges and its own curves, along the line between the two charges' minima. A small v is a vacancy. These missed their lab check: 20 in HSE06, mostly in GaN, were too large by 0.17 eV on average (53% of their mean), as an offset and not a factor, though changes within a host were good to 28%."], "members": [{"member": "(+1/0)", "HSE06": 0.12, "DD-r²SCAN": 0.11, "HISS": 0.15, "r²SCAN": 0.08}, {"member": "(0/-1)", "HSE06": 0.12, "DD-r²SCAN": 0.11, "HISS": 0.13}]}, {"quantity": "the classical barrier to capturing an electron, in eV, where the level is in the gap and the curves give one under 2.5", "methods_and_checks": ["DFT, in supercells of 120 to 224 sites, with the screened hybrid HSE06, r²SCAN with 1/ε∞ of exact exchange (DD-r²SCAN), the middle-range hybrid HISS and plain r²SCAN. Each has its own band edges and its own curves, along the line between the two charges' minima. A small v is a vacancy. These missed their lab check: half of 16 in HSE06 were 0.12 to 2.3 eV where the measured activation energy is under 0.09, so a high one doesn't show that the real capture is slow."], "members": [{"member": "(+1/0)", "note": "HSE06's and DD-r²SCAN's rest on an extended curve."}, {"member": "(0/-1)", "HSE06": 0.02, "DD-r²SCAN": 0.06, "r²SCAN": 0.0}]}, {"quantity": "the classical barrier to capturing a hole, in eV, where the level is in the gap and the curves give one under 2.5", "methods_and_checks": ["DFT, in supercells of 120 to 224 sites, with the screened hybrid HSE06, r²SCAN with 1/ε∞ of exact exchange (DD-r²SCAN), the middle-range hybrid HISS and plain r²SCAN. Each has its own band edges and its own curves, along the line between the two charges' minima. A small v is a vacancy. These missed their lab check: half of 16 in HSE06 were 0.12 to 2.3 eV where the measured activation energy is under 0.09, so a high one doesn't show that the real capture is slow."], "members": [{"member": "(+1/0)", "note": "DD-r²SCAN's and HISS's rest on an extended curve.", "HSE06": 0.0, "DD-r²SCAN": 0.0, "HISS": 0.0}, {"member": "(0/-1)", "note": "HSE06's is not found, as too few points count. HISS's rests on an extended curve."}]}]}